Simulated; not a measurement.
{"formula": "CoMo2Sb2O10", "space_group": "C2/c", "property": "Mössbauer parameters", "of": {"nucleus": "121Sb"}, "method": {"name": "r²SCAN", "program": "dft", "known_error": "In our tests its isomer shifts missed 16 measured ones by 0.5 mm/s on average, and its quadrupole couplings missed 83 measured ones of various elements, three of them Sb's, by 10% in the median."}, "notes": ["The parameters are for atoms at rest. Velocities are for the γ ray of 37.13 keV. They are calculated without the U, on the structure and in the magnetic order that r²SCAN+U gave. The coupling is eQVzz, for the ground level's tabulated quadrupole moment Q of −543 mb (Stone, IAEA, INDC(NDS)-0833, 2021).", "The hyperfine field rests on the calculated magnetic order, leaves out its orbital and dipolar parts, and isn't given as a value. At Sb in Pd₂MnSb it was 15% too large (Phys. Rev. C 13, OSTI 7362589).", "The isomer shift is against InSb, from the density at the nucleus by a straight line that is fitted to the measured shifts of 16 sites. In our tests that line put InSb itself at +0.47 mm/s, and not at zero. How well it ranks similar crystals hasn't been tested.", "Spin–orbit coupling is left out, which can move the gradients at and beside Sb. In our tests it moved some heavy elements' by next to nothing, and Bi's in Bi₂Se₃ by over half.", "The gradients are those of the magnetic state, whose order, uneven filling of the orbitals or slight distortion can give a site a gradient or an asymmetry that the structure's symmetry forbids.", "The remaining notes are on the crystal's structure and ground state.", "In our tests on oxides, the gap in r²SCAN with a U missed measured ones by 0.5 eV on average, and was about as often too wide as too narrow.", "r²SCAN+U can choose the wrong magnetic order, or give one to a crystal that really has none."], "caution": "The crystal's structure or ground state is in some doubt; see the notes after the results.", "structure": {"cell": {"a": 27.614, "b": 5.825, "c": 5.019, "beta": 94.74}, "sites": [["Co", "4e", 0, 0.1608, 0.25], ["Mo", "8f", 0.0825, 0.3097, 0.7723], ["Sb", "8f", 0.1915, 0.2943, 0.2047], ["O", "8f", 0.0399, 0.1285, 0.9224], ["O", "8f", 0.048, 0.3873, 0.4515], ["O", "8f", 0.1232, 0.4076, 0.0991], ["O", "8f", 0.1257, 0.1251, 0.6782], ["O", "8f", 0.2129, 0.4053, 0.8636]], "relaxed_in": "r²SCAN+U (U = 2.3 eV on Co and 2.7 eV on Mo)", "starting_structure": "a calculated one from the Open Quantum Materials Database"}, "values": {"sites": {"Sb": {"isomer_shift_mm_per_s": -4.09, "quadrupole_coupling_mm_per_s": 17.18, "Vzz_1e21_V_per_m2": -39.2, "asymmetry": 0.17, "Vzz_axis": "at 48° to its shortest bond (to O)", "contact_hyperfine_field_T": null}}}, "ground_state": {"method": "r²SCAN+U", "program": "dft", "energy_above_hull_meV_per_atom": 80, "magnetic_order": "ferromagnetic", "kind_of_order_is_decided_in_this_method": false}, "notes_on_the_results": {"notes": ["At Sb the calculation gives a contact hyperfine field of +0.2 T, counted as positive along the crystal's net spin moment.", "By Löwdin's projections, Sb's valence shell holds 1.71 s and 1.83 p electrons, of which the p orbital along the axis of Vzz holds 0.84 electrons, and the two across it 0.50 each on average. These counts move charge from anions to cations, so they compare only between sites with like neighbours, and to about 0.03 electron. In our tests such counts followed large changes of a gradient, but not always those of about 10%. In a few test crystals an s electron was worth about −19 mm/s of shift, and a p electron +1.", "The remaining notes are on the crystal's structure and ground state.", "The magnetic order is undecided, since the lowest states are too close to rank with confidence.", "The gap depends on the order: in r²SCAN+U and on the same k-points, another state, with opposed spins and no net moment, has a gap that is 0.24 eV wider.", "The electrons with a U may settle in several states, and this is the lowest that a search found in this cell."]}, "run_times": {"this_property": ["r²SCAN single point, 3 runs (30 atoms, spin-polarised): from 19 s (25 k-points) to 78 s (96 k-points) on 16 vCPUs (AMD EPYC), summing to 2.3 min.", "r²SCAN single point with electric field gradients (30 atoms, 96 k-points, spin-polarised): 71 s on 16 vCPUs (AMD EPYC).", "Together these used 56 vCPU-minutes."]}}